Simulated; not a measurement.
{"formula": "Cs2AgAsI6", "space_group": "Fm-3m", "property": "refractive index and optical absorption", "method": {"name": "r²SCAN with spin–orbit coupling, by independent particles, with the shift that would give HSE06's gap without the coupling, and without excitons, local fields or phonons", "program": "dft", "known_error": "In our tests it missed 15 measured gaps of compounds of Tl, Pb or Bi by 0.4 eV on average, mostly too low, and eight refractive indices were 4% too high."}, "notes": ["Each transition is smeared by 0.1 eV, which limits how well an onset is placed.", "The onsets share the error of HSE06's gap. In our tests on 80 compounds of Cu or Ag, HSE06 missed the measured gap by 0.35 eV on average, and was usually too narrow.", "The remaining notes are on the crystal's structure and ground state.", "r²SCAN+rVV10 puts Cu's and Ag's filled d levels too high, so such a compound's gap is typically 1 to 2 eV too narrow, and can close."], "caution": "Some of these results are doubtful; see the notes after them.", "values": {"refractive_index_at_long_wavelengths": 2.84, "electronic_permittivity": 8.07, "refractive_index_at_589_nm": 3.81, "abbe_number": null, "onset_of_direct_absorption_at_1_per_μm_eV": 1.54, "onset_above_band_gap_eV": 0.84, "onset_of_direct_absorption_at_10_per_μm_eV": 1.81, "direct_absorption_at_589_nm_per_μm": 26, "efficiency_of_an_ideal_solar_cell_0.5_μm_thick_by_direct_absorption_percent": 10.2}, "structure": {"cell": {"a": 11.635}, "sites": [["Cs", "8c", 0.25, 0.25, 0.25], ["Ag", "4a", 0, 0, 0], ["As", "4b", 0.5, 0.5, 0.5], ["I", "24e", 0.2536, 0, 0]], "relaxed_in": "r²SCAN+rVV10", "starting_structure": "a calculated one from the Alexandria database"}, "ground_state": {"method": "r²SCAN+rVV10", "program": "dft", "energy_above_hull_meV_per_atom": 18, "magnetic_order": "none"}, "notes_on_the_results": {"notes": ["Every transition is moved up by 0.44 eV, which without the coupling would make the least direct gap 1.79 eV, as in HSE06. The coupling narrows r²SCAN's least direct gap by 0.25 eV, to 1.10 eV, which the shift makes 1.54 eV. It narrows r²SCAN's band gap by 0.07 eV, and the same change turns the 0.78 eV in HSE06 into 0.70 eV.", "Up to 9 eV, the mean ε₂, smoothed by 0.1 eV, has peaks of 11 at 2.3 eV, 13 at 2.8 eV and 5.8 at 7.2 eV.", "Light of 589 nm lies above the direct gap, so the index there is the real part of a complex one, which we haven't tested and which can change fast with the wavelength. The index doesn't rise from 656 nm to 486, where it is 3.84 and 3.31, so it has no Abbe number.", "Sunlight (AM1.5G) offers 60.5 mA/cm² above the band gap of 0.70 eV, of which a film 500 nm thick on a mirror, with no reflection at its front, absorbs 27.2 by direct transitions. With only the radiative loss of a perfect absorber with that gap, a film's efficiency would be 10.2%. With so indirect a gap a real film also absorbs with a phonon's help, as silicon does, and could be far more efficient.", "Without the coupling, by the same functional and shift, absorption would reach 1 per μm at 1.79 eV, which is 1.01 eV above its band gap of 0.78 eV; at 589 nm the absorption would be 20 per μm and the index 4.03; a film's efficiency would be 8.6%."]}, "run_times": {"this_property": ["r²SCAN single point, 2 runs (10 atoms): 7 s (3×3×3 k-mesh) and 8 s (5×5×5 k-mesh) on 4 vCPUs (Intel Xeon).", "r²SCAN single point with band energies, 4 runs (10 atoms, 4×4×4 k-mesh): from 17 s (bands at 15 k-points) to 30 s (bands at 36 k-points) on 4 vCPUs (Intel Xeon), summing to 99 s.", "HSE06 single point with band energies (10 atoms, 4×4×4 k-mesh, bands at 1 k-point): 37 s on 16 vCPUs (Intel Xeon).", "HSE06 single point (10 atoms, 4×4×4 k-mesh): 17 s on 16 vCPUs (AMD EPYC).", "r²SCAN+SOC single point with band energies (10 atoms, 4×4×4 k-mesh, with a search for the band edges over many further k-points): 17 s on 16 vCPUs (Intel Xeon).", "r²SCAN+SOC single point with independent-particle optics (10 atoms, 5×5×5 k-mesh, 20×20×20 k-mesh for the optics, 286 bands): 21 min on 16 vCPUs (Intel Xeon).", "r²SCAN single point with independent-particle optics (10 atoms, 5×5×5 k-mesh, 20×20×20 k-mesh for the optics, 143 bands): 2.4 min on 16 vCPUs (Intel Xeon).", "r²SCAN single point with independent-particle optics (10 atoms, 5×5×5 k-mesh, 143 bands, k·p interpolation between the k-points): 85 s on 4 vCPUs (Intel Xeon).", "Together these used 6.8 vCPU-hours."]}}